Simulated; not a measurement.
{"what": "Modifying a surface, as before an etch: added I, on bare NiAl(110)", "coverage": "8 I atoms in the cell, which is 8.7 per nm², or 1 for each (1×1) cell of the unreconstructed face", "series": "The coverage changes, through 1, 4, 8 and 12 in the cell.", "method": "Plane-wave PAW DFT in our DFT code, with a smooth cutoff centred on 570 eV, a Γ-centred 3×3 mesh, a dipole correction, and Gaussian smearing of 0.2 eV, extrapolated to zero. Slabs and gases were relaxed in r²SCAN+rVV10. RPBE and rev-vdW-DF2 are single points on the r²SCAN+rVV10 structures and lattice, and of those only rev-vdW-DF2 has dispersion. The cell keeps the untreated lattice, so a modified layer can be strained. Energies have no zero-point, thermal or spin–orbit terms, and none is a barrier. Each slab's energy had a search for lower electronic states, spin-polarised ones included. Each gas is the lowest of a few shapes, in each functional's own lowest spin, which needn't be the measured ground state.", "starting_surface": "Al₃₂Ni₃₂, over 92.4 Å². The slab was cut from the bulk crystal, with 4 atomic layers. The lowest 2 are held at the bulk's places.", "search": "Basin hopping with short anneals, on the learned potentials PET-MAD-XS and PET-MAD-S (1.6), which have no spin, tried 10,880 structures, with the added atoms on the surface, in its bonds and beneath it. From the lowest, 200 more were tried on another learned potential. The lowest structures at a lower coverage (repeated at other sites), at a neighbouring coverage (after a further search) and with other added elements were also tried here, first on a learned potential. The surface's own atoms could move, but none was added or lost. A structure didn't count if a molecule had come off, if two like added atoms had bonded, if one lay among the held atoms, or if it stood over 6 Å above the starting top. DFT calculated 20 of them and relaxed 9, with PET-MAD-S choosing the optimiser's steps. DFT ranked them without spin, apart from the few that had a search for lower states, and then tried 3 of the others again with spin. The lowest in this cell needn't be the real surface's form, nor one that it can reach.", "known_errors": "This kind's check against measurements passed for structures, and missed for energies and levels. In r²SCAN+rVV10, 25 bond lengths of adatoms on metals, Si and Ge were off by a mean 1.3% (0.03 Å), and the commonest site was right in all 30 layers, though for I on Ni(100) the lowest structure was a rebuilt one, and not the measured overlayer. It overbound H, O, Cl and I on metals by a mean 12% of the bond to the free atom (0.41 eV in 14 cases, against a mark of 8%), and by 28% in the four with a halogen. On those 14, rev-vdW-DF2 erred by 12% and RPBE by 5%. They take the lowest calculated coverage, which can be below the measured one. In r²SCAN+rVV10, eight changes of a work function, ionisation energy or electron affinity were off by a mean 38% (0.51 eV, against a mark of 25%), and 11 of 12 measured signs were right. The largest error was 87% (2.6 eV), for O on diamond, where the search found a rebuilt layer that the real surface needn't have. Against nine measured enthalpies of reactions among main-group gases, the bare electronic energies were off by a mean 2% (0.16 eV) in r²SCAN+rVV10, 8% in RPBE, 5% in rev-vdW-DF2 and 2% in HSE06. Against four of tungsten's fluorides, which also lack spin–orbit coupling, r²SCAN+rVV10 overbound by a mean 7% (0.9 eV). Removal energies haven't been checked against measurements, and aren't etch rates. They can jump by several eV between coverages, with how well the hole heals. Of about 1,600 whose remaining atoms another calculation also reached, a fifth were over 10% lower with the rest in its lowest known form. RPBE's removal energies can be far below the others'. In one test each on Si, TiN and HfO₂, relaxing the slabs in RPBE at its own volume raised them by 1, 5 and 19% (up to 0.65 eV), which closed under a fifth of that difference. A second search, twice as hard and from another seed, ended over 0.05 eV a cell above or below the first in 3 of 78 plain overlayers, and in 33 of 76 rebuilt layers. Those 33 differed by a median 3% of the mean reaction energy (0.04 eV), and four by over 10%. On the same structures and one k-point, VASP differed from our DFT code by a mean 0.7% in both 173 reaction energies (0.01 eV) and 100 removal energies (0.03 eV). Lower structures can still have been missed. A rebuilt layer's shift of levels depends on the structure that its search ended in, which all the methods share. In 76 such layers a second search moved it by a mean 22% (0.24 eV) in r²SCAN+rVV10, and by up to 2 eV, with a change of sign. It moved 78 plain overlayers' shifts by a mean 4%, and seven of those by 0.05 to 0.5 eV.", "lowest_structure_in_r²SCAN+rVV10": "Back bonds broken in the cell: 6. Added atoms that lie beneath a neighbour: 2. Atoms other than H, N, O, S and halogens that lie over 1.2 Å from the starting places that they best match: 1 Al (up to 7.0 Å; 1 lifted by over 1.5 Å, and at most 4.2).", "reaction_energies_eV (negative is downhill)": [{"reaction": "1/2 I₂(g) → I(surface)", "mean_from_the_starting_surface": {"r²SCAN+rVV10": -1.4, "RPBE": -0.77, "rev-vdW-DF2": -1.25}, "methods_on_its_sign": "they agree", "mean_from_4_to_8_in_the_cell": {"r²SCAN+rVV10": -0.95, "RPBE": -0.44, "rev-vdW-DF2": -0.88}}, {"reaction": "I(g) → I(surface)", "mean_from_the_starting_surface": {"r²SCAN+rVV10": -2.44, "RPBE": -1.76, "rev-vdW-DF2": -2.36}, "methods_on_its_sign": "they agree"}, {"reaction": "HI(g) → I(surface) + 1/2 H₂(g)", "mean_from_the_starting_surface": {"r²SCAN+rVV10": -1.35, "RPBE": -0.73, "rev-vdW-DF2": -1.24}, "methods_on_its_sign": "they agree"}], "taking_off_an_atom": {"about": "The energy to take one atom of the surface into the gas, alone or with ligands from within 5 Å. PET-MAD-S ranked up to 12 unlike atoms that have enough within that reach, mostly with only their own and the nearest others, and DFT relaxed what the easiest of those left behind. That had no further search, so each value is an upper bound on its reaction's energy in this cell. A lone atom was taken from a modified site. Bonds and moves are net changes, since a like atom can drop into the hole. Only these products were tried.", "from_this_surface": [{"leaves_as": "Ni(g)", "its_unpaired_electrons_in_r²SCAN+rVV10": 2, "energy_eV": {"r²SCAN+rVV10": 5.34, "RPBE": 4.69, "rev-vdW-DF2": 5.42}, "methods_on_the_sign": "they agree", "bonds_cut": {"Al–Ni": 5, "Ni–I": 1}, "atoms_tried": 4, "largest_move_of_the_rest_Å": 0.6}, {"leaves_as": "NiI₂(g)", "its_unpaired_electrons_in_r²SCAN+rVV10": 2, "energy_eV": {"r²SCAN+rVV10": 3.6, "RPBE": 2.44, "rev-vdW-DF2": 3.74}, "methods_on_the_sign": "they agree", "bonds_cut": {"Al–Ni": 6, "Ni–I": 1, "Al–I": 2}, "net_bonds_gained_by_the_rest": {"Al–Ni": 1, "Ni–I": -1}, "its_ligands": "It had 1 of its 2 ligands, but by the net change it left 1 of those behind, and took 2 from other atoms.", "atoms_tried": 4, "largest_move_of_the_rest_Å": 2.44}, {"leaves_as": "AlI₃(g)", "its_unpaired_electrons_in_r²SCAN+rVV10": 0, "energy_eV": {"r²SCAN+rVV10": 1.08, "RPBE": -0.26, "rev-vdW-DF2": 1.02}, "methods_on_the_sign": "they disagree, though the two with dispersion agree", "bonds_cut": {"Al–I": 1, "Ni–I": 1}, "net_bonds_gained_by_the_rest": {"Ni–I": 1, "Al–I": 1}, "its_ligands": "It had 3 of its 3 ligands already.", "atoms_tried": 1, "largest_move_of_the_rest_Å": 2.05}], "from_the_starting_surface": [{"leaves_as": "Ni(g)", "its_unpaired_electrons_in_r²SCAN+rVV10": 2, "energy_eV": {"r²SCAN+rVV10": 5.87, "RPBE": 5.21, "rev-vdW-DF2": 5.91}, "methods_on_the_sign": "they agree", "bonds_cut": {"Al–Ni": 6}, "atoms_tried": 1, "largest_move_of_the_rest_Å": 0.11}]}, "the_modified_layer": {"about": "All in r²SCAN+rVV10, as means over each group. For the surface's own atoms, two numbers are the values before and after the modification. Bonds are judged by distance. A back bond joins two of the starting surface's atoms, other than H and terminal groups, and counts as broken once it's 25% longer or another atom has gone into it. ICOHP (more negative for a stronger covalent bond, and not a bond energy) and the bond order ICOBI come from our DFT code's own, still provisional projection, and compare only between bonds of the same elements. Bader's charges are left out where their basins are in doubt. Löwdin's depend on the projection, and show only trends.", "added_atoms": [{"atoms": "2 I, bonded to 1 Al and 1 Ni", "height_over_those_Å": 2.28, "Bader_charge_e": -0.49, "Löwdin_charge_e": -0.03, "I–Ni": {"length_Å": 2.52, "ICOHP_eV": -1.58, "ICOBI": 0.29}, "I–Al": {"length_Å": 2.719, "ICOHP_eV": -3.81, "ICOBI": 0.63}}, {"atoms": "2 I, bonded to 1 Al and 2 Ni", "height_over_those_Å": 2.12, "Bader_charge_e": -0.43, "Löwdin_charge_e": 0.05, "I–Ni": {"length_Å": 2.609, "range_Å": [2.57, 2.65], "ICOHP_eV": -1.18, "ICOBI": 0.22}, "I–Al": {"length_Å": 2.777, "ICOHP_eV": -3.13, "ICOBI": 0.49}}, {"atoms": "2 I, bonded to 1 Al and 1 Ni, with at least one of those over 0.6 Å above it", "height_over_those_Å": 0.45, "Bader_charge_e": -0.6, "Löwdin_charge_e": 0.04, "I–Ni": {"length_Å": 2.661, "ICOHP_eV": -1.13, "ICOBI": 0.2}, "I–Al": {"length_Å": 2.619, "ICOHP_eV": -4.35, "ICOBI": 0.67}}, {"atoms": "2 I, bonded to 1 Al", "height_over_those_Å": 1.27, "Bader_charge_e": -0.73, "Löwdin_charge_e": -0.15, "I–Al": {"length_Å": 2.49, "ICOHP_eV": -5.84, "ICOBI": 1.0}}], "lowest_and_highest_added_atom_over_the_starting_top_Å": [1.88, 5.59], "mean_distance_to_the_nearest_like_added_atom_Å": {"I": 3.89}, "the_surface's_atoms": [{"atoms": "4 Al, bonded to 1 I of the added atoms", "rise_Å": -0.08, "Bader_charge_e": [1.51, 1.79], "change_of_Löwdin_charge_e": 0.0, "back_bonds_an_atom": {"before": 6.0, "kept": 6.0}, "kept_back_bonds": {"to": "Ni", "length_Å": [2.508, 2.478], "ICOHP_eV": [-1.42, -1.41], "ICOBI": [0.242, 0.222]}}, {"atoms": "1 lifted Al, bonded to 4 I of the added atoms", "rise_Å": 4.21, "Bader_charge_e": [1.51, 2.18], "change_of_Löwdin_charge_e": 0.65, "back_bonds_an_atom": {"before": 6.0, "kept": 0.0, "broken": 6.0}}, {"atoms": "8 Ni, bonded to 1 I of the added atoms", "rise_Å": 0.02, "Bader_charge_e": [-1.81, -1.49], "change_of_Löwdin_charge_e": -0.01, "back_bonds_an_atom": {"before": 6.0, "kept": 5.5, "broken": 0.5}, "kept_back_bonds": {"to": "Al", "length_Å": [2.445, 2.446], "ICOHP_eV": [-1.55, -1.51], "ICOBI": [0.262, 0.245]}}], "broken_back_bonds_in_the_cell": 6}, "levels_eV": {"work_function_before_and_after": {"r²SCAN+rVV10": [4.87, 5.09], "RPBE": [4.62, 4.88], "rev-vdW-DF2": [4.89, 5.13]}, "its_change": {"r²SCAN+rVV10": 0.22, "RPBE": 0.26, "rev-vdW-DF2": 0.25}}, "other_structures": {"others_that_r²SCAN+rVV10_relaxed_to_within_0.01_to_0.2_eV_a_cell": 3, "some_with_other_sites_or_bonds (which needn't be the next lowest)": [{"r²SCAN+rVV10_energy_above_this_one_eV_a_cell": 0.32, "added_atoms": "4 I bonded to 1 Al; 4 I bonded to 2 Ni. Broken bonds of the surface's own: 0."}]}, "structure": {"about": "Relaxed in r²SCAN+rVV10, in Cartesian Å, and without its 32 deepest atoms.", "cell": [[11.43, 0.0, 0.0], [-5.715, 8.082, 0.0], [0.0, 0.0, 26.0]], "added": ["I 4.28 1.56 13.72", "I -1.43 5.37 13.52", "I 0.57 7.71 10.67", "I -3.43 7.70 10.67", "I 0.48 3.32 10.29", "I 8.09 3.32 10.29", "I 4.29 3.82 10.14", "I 4.29 8.00 10.01"], "others": ["Al -1.43 7.56 12.35", "Ni 5.74 0.01 8.09", "Ni 2.84 0.01 8.09", "Al 4.29 1.98 8.07", "Al 7.25 2.01 8.06", "Al 1.33 2.01 8.06", "Al -1.43 6.08 8.04", "Al 4.29 6.05 8.02", "Al 7.13 6.08 8.00", "Al 1.44 6.08 8.00", "Ni 0.05 4.17 7.96", "Ni -2.90 4.17 7.96", "Ni 2.87 4.08 7.92", "Ni 5.70 4.08 7.92", "Ni 2.84 8.03 7.89", "Ni 5.74 8.03 7.89", "Ni 2.85 2.03 6.09", "Ni 5.73 2.03 6.09", "Al -1.43 8.08 6.08", "Al -1.43 4.00 6.06", "Ni -2.85 6.05 6.03", "Ni -0.01 6.05 6.03", "Al 7.12 0.00 6.03", "Al 1.45 0.00 6.03", "Ni -0.02 2.02 6.03", "Ni 8.59 2.02 6.03", "Ni 2.87 6.05 6.02", "Ni 5.70 6.05 6.02", "Al 1.42 4.02 6.01", "Al 7.16 4.02 6.01", "Al 10.00 0.03 6.00", "Al 4.29 4.02 5.99"]}, "run_times": ["r²SCAN+rVV10 relaxation of the starting surface in our DFT code, with other functionals' single points (64 atoms): 1,199 s on 16 vCPUs (AMD EPYC).", "r²SCAN+rVV10 relaxations of a gas in our DFT code, with other functionals' single points, 7 runs (1 to 4 atoms): 29 to 3,287 s each on 8 vCPUs (AMD EPYC, Intel Xeon).", "relaxations with the treatment undone, on the learned potential PET-MAD-S (1.6): 22 s on 32 vCPUs (AMD EPYC 9755).", "r²SCAN+rVV10 relaxations of the surfaces that products leave behind, in our DFT code, with other functionals' single points, 2 runs (63 to 71 atoms): 813 to 2,904 s each on 32 vCPUs (AMD EPYC, Intel Xeon).", "basin hopping on the learned potentials PET-MAD-XS and PET-MAD-S (1.6), 4 runs (72 atoms): 694 to 1,143 s each on 16 vCPUs (AMD EPYC, Intel Xeon).", "random changes to structures, with no calculation: 4 s on 4 vCPUs (AMD EPYC).", "relaxations with a learned potential, and not DFT, 4 runs (72 atoms): 2 to 26 s each on one shared H100.", "r²SCAN+rVV10 relaxations of a coverage's candidates in our DFT code, with other functionals' single points, 2 runs (72 atoms): 1,489 to 4,346 s each on 32 vCPUs (AMD EPYC, Intel Xeon)."]}